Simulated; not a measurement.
{"formula": "MnF2", "space_group": "Pa-3", "property": "lattice thermal conductivity", "of": {"temperature_K": 600}, "method": {"name": "the phonons' Boltzmann equation with three-phonon, four-phonon and isotope scattering but none by spins, and wave-like tunnelling between branches, on forces from r²SCAN+U", "program": "The DFT code, phono3py 4.13 and FourPhonon 1.3, with our own scripts for the force constants", "known_error": "In our tests near 300 K, some in PBEsol, crystals that were too anharmonic for this method or had imaginary modes came out at 0.3 to 4 times the measured value."}, "notes": ["Wavevectors q are in the reciprocal axes of the conventional cell.", "The remaining notes are on the crystal's structure and ground state.", "In our tests on five chlorides and bromides, the gap in r²SCAN with a U was up to 1.5 eV too narrow. We have tested no fluoride, whose gap may be several eV too narrow.", "r²SCAN+U can choose the wrong magnetic order, or give one to a crystal that really has none."], "caution": "Some of these results are doubtful; see the notes after them.", "structure": {"cell": {"a": 5.245}, "sites": [["Mn", "4a", 0, 0, 0], ["F", "8c", 0.3363, 0.3363, 0.3363]], "relaxed_in": "r²SCAN+U (U = 1.7 eV on Mn)", "starting_structure": "a calculated one from the Alexandria database"}, "values": {"conductivity_W_per_m_K": null}, "ground_state": {"method": "r²SCAN+U", "program": "dft", "energy_above_hull_meV_per_atom": 8, "magnetic_order": "antiferromagnetic"}, "notes_on_the_results": {"notes": ["The conductivity isn't settled, since in displacements as large as thermal motion's at 600 K the cubic forces are 31.4% of the harmonic ones, and we trust force constants of the lattice at rest only up to 30%. The fitted force constants give no imaginary phonon.", "Its phonons' widths are on average 11.1% of their frequencies, where we trust this perturbation theory only up to 8%. The solution itself came to 2.05 W/(m K), as a mean over directions. That and the figures below may be far off, and count as no values. In our tests, crystals that were too anharmonic mostly came out at 0.4 to 0.9 times their measured conductivities, but CuI at 4 times. The force constants were fitted to the forces in 62 randomly displaced supercells, with Born charges found by perturbation theory with PBEsol+U, on the crystal as relaxed in that, with a U of 3.9 eV on Mn.", "The forces are those of the antiferromagnetic state that was calculated, at 0 K. Its spins then have less symmetry than the crystal, so the fit averages the force constants over their domains, and misses the harmonic forces by 0.2%. Heat that the spins carry is left out, and so is their scattering of phonons. That scattering would lower the lattice's part, above all where the spins are disordered. In our test at 300 K, MnF₂, MnO and MnTe, and NiO and Fe₂O₃ with a U, came out at 0.7 to 1.4 times their measured conductivities, but Cr₂O₃ at 3.4 times.", "The heat capacity is 3.33 MJ/(m³ K). In displacements as large as classical thermal motion's, the cubic forces are 31% of the harmonic ones. The strongest bonds set that figure, which says little of a loosely held atom. Over all the modes, most of which carry little heat, the phonons' widths are on average 11.1% of their frequencies. Four-phonon collisions make 20% of the scattering of those that carry the heat.", "Half of the heat is carried by phonons below 85 cm⁻¹, and nine tenths below 213, in a spectrum that reaches 471. Half is carried by free paths of over 1.9 nm, in modes that hold 2.9% of the heat capacity. Half is carried by phonons that are faster than 2.4 km/s, and half by those that live longer than 0.85 ps. These medians follow whichever modes still carry the heat, so more scattering can raise them.", "By frequency, in steps of 50 cm⁻¹ from zero, the shares of the heat are 28, 34, 18, 9, 4 and 3%, with 4% above 300. By branch, counted from the lowest at each wavevector, the first 6 carry 14, 20, 13, 5, 9 and 7%, and the other 30 together 32%.", "These are the 8 modes with the largest shares of the heat on this mesh of 729 wavevectors, each with its number of equivalent wavevectors, its frequency, speed and lifetime, and their joint share: branch 3 at q = (1/9, 0, 0), ×6, 42 cm⁻¹, 5.9 km/s, 6.2 ps, 7.4%; branch 2 at q = (1/9, 0, 0), ×6, 22 cm⁻¹, 3.0 km/s, 11 ps, 3.6%; branch 2 at q = (1/9, 1/9, 0), ×12, 31 cm⁻¹, 3.1 km/s, 6.2 ps, 3.4%; branch 5 at q = (1/9, 1/9, 0), ×12, 60 cm⁻¹, 5.5 km/s, 1.8 ps, 3.3%; branch 1 at q = (1/9, 0, 0), ×6, 21 cm⁻¹, 2.9 km/s, 9.5 ps, 2.8%; branch 5 at q = (1/9, 1/9, 1/9), ×8, 73 cm⁻¹, 5.6 km/s, 1.8 ps, 1.9%; branch 6 at q = (2/9, 1/9, 1/9), ×24, 99 cm⁻¹, 4.6 km/s, 0.96 ps, 1.8%; branch 2 at q = (2/9, 1/9, 1/9), ×24, 50 cm⁻¹, 2.8 km/s, 2.5 ps, 1.7%. The modes nearest Γ also stand for the longer waves that the mesh misses, so their shares, and those of the lowest frequencies, depend on the mesh. The four-phonon rates are sampled at random, so the lifetime and share of a mode that is scattered mostly that way can be far off.", "It would be 17% higher without four-phonon scattering, the same with one isotope of each element, and the same by relaxation times, which treat every collision as resisting the flow. Tunnelling between modes gives 38% of it, or 0.77 W/(m K), which is left out of the shares of the heat above. Our own correction for the longest sound waves, which phono3py's mesh samples poorly, gives 6% of the conductivity. In grains of 100 nm, whose walls scatter every phonon, it is 1.95 W/(m K), or 95% as much. That includes 0.77 W/(m K) of tunnelling, which was calculated again with the walls' scattering added to the modes' widths. Of the heat in those grains, tunnelling aside, half is carried below 89 cm⁻¹ and nine tenths below 232, and the lowest three branches carry 43%. Tunnelling isn't calculated again for the mean values without four-phonon scattering and with one isotope of each element, but is held at 0.77 W/(m K).", "By the fitted force constants, the lowest optical mode at Γ is 44 cm⁻¹, with 61% of its kinetic energy on F and 39% on Mn; and the lowest mode of the waves that double the cell, at X, is 75 cm⁻¹, moving the atoms mostly across the wavevector, with 53% of its kinetic energy on Mn and 47% on F. A mode can be low because its atoms are heavy, so these shares needn't show which atom is held most loosely.", "At 600 K its phonons are strongly damped. Heat then also shifts their frequencies, which is left out, and can change the value by a third or more.", "A separate calculation of its harmonic spectrum, by frozen waves, found no imaginary mode at its own wavevectors.", "The remaining notes are on the crystal's structure and ground state.", "The crystal lies 8 meV per atom above another structure of this formula, a measured one (COD 9007535) in space group P4_2/mnm."]}, "run_times": {"this_property": ["Drawing of randomly displaced supercells: 1 s on 4 vCPUs (AMD EPYC).", "r²SCAN+U single point, 52 runs (spin-polarised): from 4 s (48 atoms, 6 k-points) to 43 s (60 atoms, 9 k-points) on 16 vCPUs, summing to 13 min.", "r²SCAN+U single point, 14 runs (spin-polarised): from 29 s (36 atoms, 6 k-points) to 46 s (36 atoms, 2×2×2 k-mesh) on 4 vCPUs (Intel Xeon), summing to 9.7 min.", "PBEsol+U single point, 2 runs (12 atoms, spin-polarised): 12 s (54 k-points) and 36 s (250 k-points) on 4 vCPUs (Intel Xeon).", "PBEsol+U relaxation (12 atoms, 54 k-points, spin-polarised, 4 steps): 27 s on 4 vCPUs (Intel Xeon).", "PBEsol+U single point with band energies (12 atoms, 250 k-points, bands at 139 k-points, spin-polarised): 19 s on 16 vCPUs (Intel Xeon).", "PBEsol+U single point with band energies (12 atoms, 250 k-points, bands at 10 k-points, spin-polarised): 33 s on 4 vCPUs (Intel Xeon).", "PBEsol+U DFPT permittivity and Born charges with their ground state (12 atoms, 54 k-points, further k-points of its own for the field's response, spin-polarised): 43 s on 16 vCPUs (Intel Xeon).", "phono3py and FourPhonon, phonon Boltzmann transport with three-phonon scattering and randomly sampled four-phonon processes, after a fit of force constants to given forces (12 atoms, 729 three-phonon q-points): 69 s on 16 vCPUs (AMD EPYC).", "Together these used 4.8 vCPU-hours."]}}